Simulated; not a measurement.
{"formula": "Ba2YRuO6", "space_group": "Fm-3m", "property": "band gap and magnetic moments under pressure", "method": {"name": "r²SCAN, from cells of slightly less and more volume with the shape and atoms relaxed, at 0 K", "program": "dft", "known_error": "In our tests of r²SCAN on nine mostly stiff crystals without moments, the gap's dE/d ln V was on average 1.0 eV from the measured one and its dE/dP 7 meV per GPa, though a soft crystal's error per GPa can be many times that, and those tests say nothing of a magnet's slopes."}, "notes": ["The remaining notes are on the crystal's structure and ground state.", "r²SCAN can choose the wrong magnetic order, or give one to a crystal that really has none."], "caution": "The crystal's structure or ground state is in some doubt; see the notes after the results.", "values": {"gap_slope_with_pressure_meV_per_GPa": -9.1, "gap_slope_with_log_volume_eV": 1.36, "least_direct_gap_slope_with_log_volume_eV": 1.15, "log_moment_slope_with_log_volume": 0.15, "hydrostatic_bulk_modulus_GPa": 149}, "structure": {"cell": {"a": 8.353}, "sites": [["Ba", "8c", 0.25, 0.25, 0.25], ["Y", "4a", 0, 0, 0], ["Ru", "4b", 0.5, 0.5, 0.5], ["O", "24e", 0.2658, 0, 0]], "relaxed_in": "r²SCAN", "starting_structure": "a measured one from the Crystallography Open Database"}, "ground_state": {"method": "r²SCAN", "program": "dft", "energy_above_hull_meV_per_atom": 0, "band_gap_eV": 0.94, "magnetic_order": "antiferromagnetic"}, "notes_on_the_results": {"notes": ["With 2% less and more volume (steps of 0.02 in ln V), and the shape and atoms relaxed, in the same magnetic order, the pressure changes by +3.11 and −2.84 GPa, which is a bulk modulus of 149 GPa.", "The r²SCAN gap changes by −28 meV when squeezed and by +27 meV when stretched, so dE/d ln V is 1.36 eV and dE/dP is −9.1 meV per GPa.", "The least direct gap changes by −24 meV when squeezed and by +23 meV when stretched, so its dE/d ln V is 1.15 eV and its dE/dP is −7.8 meV per GPa.", "The integral of the spin density's size, which is 0.30 μB per atom, changes by −0.31% when squeezed and by +0.30% when stretched, so d ln m/d ln V is 0.15.", "The remaining notes are on the crystal's structure and ground state.", "Without a U, the gap in r²SCAN of a compound with moments on an open d shell can be several times too narrow.", "The ground state leaves out spin–orbit coupling, which is strong on Ru, and can change or remove the moments, and with them the order and any gap."]}, "run_times": {"this_property": ["r²SCAN relaxation in a fixed cell, 5 runs (20 atoms, 150 k-points, spin-polarised): from 14 s (1 step) to 67 s (3 steps) on 16 vCPUs, summing to 3.5 min.", "r²SCAN single point with band energies, 3 runs (20 atoms, 150 k-points, bands at 17 k-points, spin-polarised): 13 to 29 s each on 16 vCPUs (AMD EPYC), summing to 56 s.", "Together these used 71 vCPU-minutes."]}}